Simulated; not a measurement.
{"formula": "NaMoSbO5", "space_group": "P2_1/c", "property": "Bader charges", "method": {"name": "r²SCAN, with Bader's analysis of the density", "program": "our DFT code", "known_error": "In our tests on over 100 crystals, our DFT code's and VASP's mean charges of an element differed by 0.01 e in the median, and by about 0.3 e at most, in perchlorates, where our DFT code's match a calculation with all the electrons."}, "notes": ["Sites are numbered by element in the order of the structure's list, and are given only where an element's atoms differ by 0.05 e or more.", "A Bader charge is not an oxidation state: in a salt it's usually smaller, and in an alloy it also counts how the atoms share the space.", "Our own script averages the atoms' charges, and gives any maximum of the density on a bond between two like atoms of a non-metal or metalloid to those atoms.", "The values leave out spin–orbit coupling.", "The remaining notes are on the crystal's structure and ground state.", "In a wide-gap oxide of Ti, V, Nb, Ta, Mo or W, the gap in r²SCAN is typically 0 to 15% below the measured edge of absorption, by our tests."], "values": {"mean_charges_e": {"Na": 0.9, "Mo": 2.71, "Sb": 2.0, "O": -1.12}, "charges_of_unlike_sites_e": {"O1": -1.03, "O2": -1.02, "O3": -1.15, "O4": -1.28, "O5": -1.13}, "mean_basin_volumes_Å3": {"Na": 8.8, "Mo": 11.1, "Sb": 21.5, "O": 17.4}}, "structure": {"cell": {"a": 8.567, "b": 10.89, "c": 5.636, "beta": 102.42}, "sites": [["Na", "4e", 0.0854, 0.1401, 0.0307], ["Mo", "4e", 0.2002, 0.5926, 0.0597], ["Sb", "4e", 0.4513, 0.1609, 0.8275], ["O", "4e", 0.0634, 0.6846, 0.1646], ["O", "4e", 0.1243, 0.5455, 0.7625], ["O", "4e", 0.2452, 0.0425, 0.7512], ["O", "4e", 0.3374, 0.2368, 0.0587], ["O", "4e", 0.3852, 0.6726, 0.0748]], "relaxed_in": "r²SCAN", "starting_structure": "a measured one from the Crystallography Open Database"}, "ground_state": {"method": "r²SCAN", "program": "our DFT code", "energy_above_hull_meV_per_atom": 0, "magnetic_order": "none"}, "run_times": {"this_property": ["Our DFT code, r²SCAN single point with Bader charges (32 atoms, 84 k-points): 23 s on 16 vCPUs (AMD EPYC)."]}}